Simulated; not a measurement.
{"formula": "BaSmCuO2(BO3)", "space_group": "P4bm", "property": "band gap", "method": {"name": "HSE06, without phonons or spin–orbit coupling", "program": "our DFT code", "known_error": "In our tests on nine magnetic oxides of copper, HSE06's gap was always wider than the measured one, by 1.4 eV on average."}, "notes": ["Real 4f levels can lie within the gap, and absorb light below it.", "Excitations within a partly filled d shell can absorb light far below this gap.", "The remaining notes are on the crystal's structure and ground state.", "Sm is calculated as trivalent, with its 4f electrons held in the core, so their moment and levels are left out. Its PAW file is pslibrary's, regenerated with an added f projector that was set by agreement with VASP.", "Sm's empty 4f level may really lie below the conduction band, and narrow the gap.", "r²SCAN can choose the wrong magnetic order, or give one to a crystal that really has none."], "values": {"band_gap_eV": 2.88, "gap_type": "indirect", "valence_top_at": "X", "conduction_bottom_at": "M", "least_direct_gap_eV": 3.72, "least_direct_gap_at": "A", "sizes_of_the_largest_moments_within_atomic_spheres_μB": {"Cu": 0.68}}, "structure": {"cell": {"a": 5.484, "c": 7.468}, "sites": [["Ba", "2a", 0, 0, 0], ["Sm", "2a", 0, 0, 0.4926], ["Cu", "2b", 0.5, 0, 0.2751], ["B", "2b", 0.5, 0, 0.7547], ["O", "2b", 0.5, 0, 0.9401], ["O", "4c", 0.1563, 0.6563, 0.6661], ["O", "4c", 0.2525, 0.7525, 0.2903]], "relaxed_in": "r²SCAN", "starting_structure": "a calculated one from the Materials Project"}, "ground_state": {"method": "r²SCAN", "program": "our DFT code", "energy_above_hull_meV_per_atom": 0, "band_gap_eV": 0.56, "magnetic_order_without_4f_moments": "antiferromagnetic"}, "run_times": {"this_property": ["Our DFT code, HSE06 single point with band energies (18 atoms, 32 k-points, bands at 1 k-point, spin-polarised): 5.2 min on 16 vCPUs (Intel Xeon)."]}}